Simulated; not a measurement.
{"formula": "CuGaS2", "space_group": "I-42d", "property": "core-level binding energy in X-ray photoemission", "of": {"line": "S 2p3/2"}, "method": {"name": "HSE06 without the valence electrons' spin–orbit coupling, with a core electron taken out of one atom in a supercell of 64 atoms, and the valence electrons relaxed (ΔSCF)", "program": "dft", "known_error": "In our tests without moments, this calculation in HSE06 missed 25 measured lines of B to Ti by 0.45 eV on average, mostly on the low side."}, "notes": ["The hole leaves the supercell charged. The DFT code adds 0.26 eV for its periodic images, with the electrons' permittivity of 7.4 that it gives in r²SCAN.", "Counted from the valence band's top, an energy tells as much of that top as of the atom's charge, and a spectrum that is counted from the Fermi level would lie higher.", "The energies are the calculation's own, with no measured line to set their scale. In the supercell, the DFT code's search for a lower state of the electrons was off. Satellites, vibrations and surfaces are left out.", "The remaining notes are on the crystal's structure and ground state.", "r²SCAN puts Cu's and Ag's filled d levels too high, so such a compound's gap is typically 0.6 to 1.1 eV too narrow, and can close."], "values": {"binding_energy_from_the_valence_band_top_eV": 161.48, "counted_from": "the valence band's top"}, "structure": {"cell": {"a": 5.319, "c": 10.511}, "sites": [["Cu", "4a", 0, 0, 0], ["Ga", "4b", 0, 0, 0.5], ["S", "8d", 0.25, 0.25, 0.125]], "relaxed_in": "r²SCAN", "starting_structure": "a measured one from the Crystallography Open Database"}, "ground_state": {"method": "r²SCAN", "program": "dft", "energy_above_hull_meV_per_atom": 0, "magnetic_order": "none"}, "notes_on_the_results": {"notes": ["The same calculation in plain r²SCAN gives 164.18 eV. Part of that difference is the core's own, and alike in all of the element's crystals."]}, "run_times": {"this_property": ["HSE06 single point (8 atoms, 72 k-points): 18 s on 16 vCPUs (AMD EPYC).", "r²SCAN DFPT permittivity and Born charges with their ground state (8 atoms, 147 k-points, 147-point k-mesh for the density and further k-points of its own for the field's response): 20 s on 16 vCPUs (AMD EPYC).", "pydefect, image-charge correction: 1 s on 4 vCPUs (AMD EPYC).", "HSE06 ΔSCF core-level binding energy from a ground state and a spin-polarised core-hole run (64 atoms, 9 k-points): 37 min on 32 vCPUs (AMD EPYC).", "r²SCAN single point (8 atoms, 72 k-points): 8 s on 4 vCPUs (AMD EPYC).", "r²SCAN ΔSCF core-level binding energy from a ground state and a spin-polarised core-hole run (64 atoms, 9 k-points): 91 s on 16 vCPUs (AMD EPYC).", "Together these used 20 vCPU-hours."]}}